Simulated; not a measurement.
{"formula": "Na2NbSe3", "space_group": "P-1", "property": "relaxed structure and formation energy", "method": {"name": "r²SCAN", "program": "dft", "known_error": "On compounds other than oxides and halides in our tests, it missed measured formation enthalpies by 0.06 eV per atom and volumes by 1.6% on average. Its competing phases and elements may have used any of our builds. Put on one zero, their energies agreed within 0.13 meV per atom in nine of ten, but about one magnetic run in fifty ended in another state."}, "notes": ["A learned potential took the relaxation's first steps, and DFT finished it. No distortion of lower symmetry was looked for, except any that an order of spins or orbitals brings, so the crystal may be unstable against one.", "The hull is built from a list of measured and predicted phases of these elements, in the same method. Most of those were relaxed by a learned potential and then loosely by DFT, which in a few left the potential's cell as it was.", "In our tests the cohesive energies of 22 transition metals missed by 0.4 eV per atom on average, and a compound carries its elements' errors in proportion.", "A label such as Na1 counts that element's sites, in the structure's order.", "The formation energy is relative to bcc Na, bcc Nb and trigonal Se.", "Our list of phases has no other structure of this formula, so none was compared."], "caution": "Some of these results are doubtful; see the notes after them.", "values": {"formation_energy_eV_per_atom": -1.15, "energy_above_hull_meV_per_atom": 33, "cohesive_energy_eV_per_atom": 3.84, "band_gap_eV": 0.64, "gap_is_direct": false, "least_direct_gap_eV": 0.68, "density_g_per_cm3": 4.59, "volume_Å3_per_atom": 22.65, "magnetic_order": "none", "dimensions_of_bonding": 3, "is_polar": false, "nearest_neighbours_Å": {"Nb–Se": 2.53, "Na–Se": 2.87}, "neighbours": {"Na1": "6 Se (2 at 2.87, 2 at 2.88 and 2 at 2.92 Å) [NaSe₆ octahedron, angles 85 to 95°]", "Na2 and Na3": "6 Se at 2.87 to 3.11 Å [NaSe₆ octahedron, angles 75 to 107°]", "Nb": "6 Se at 2.53 to 2.87 Å and 1 Nb at 3.12 Å [NbSe₆ octahedron, uneven bonds, angles 75 to 104°]", "Se1 and Se2": "2 Nb at 2.57 to 2.87 Å and 4 Na at 2.87 to 3.11 Å", "Se3": "2 Nb at 2.53 and 2.54 Å (76° apart) and 4 Na at 2.90 to 3.06 Å"}, "shortest_distances_of_other_pairs_Å": {"Na–Na": 3.54, "Na–Nb": 3.74}, "lowest_mixture_of_other_formulas": [{"formula": "Na3NbSe4", "space_group": "C2/m", "share_of_atoms": 0.444, "formation_energy_eV_per_atom": -1.168, "structure_is_by_analogy": true}, {"formula": "NaNb2Se4", "space_group": "Pbcm", "share_of_atoms": 0.389, "formation_energy_eV_per_atom": -1.164, "structure_is_by_analogy": true}, {"formula": "Na2Se", "space_group": "Fm-3m", "share_of_atoms": 0.167, "formation_energy_eV_per_atom": -1.266, "structure_is_from": "the Materials Project"}], "energy_above_that_mixture_meV_per_atom": 33}, "structure": {"cell": {"a": 6.686, "b": 6.697, "c": 7.313, "alpha": 82.32, "beta": 71.21, "gamma": 61.31}, "sites": [["Na", "1a", 0, 0, 0], ["Na", "1f", 0.5, 0, 0.5], ["Na", "2i", 0.129, 0.6991, 0.4994], ["Nb", "2i", 0.3615, 0.3662, 0.0029], ["Se", "2i", 0.0646, 0.3716, 0.7904], ["Se", "2i", 0.302, 0.993, 0.2076], ["Se", "2i", 0.4363, 0.6429, 0.754]], "relaxed_in": "r²SCAN", "before_relaxation": {"source": "a calculated one from the Alexandria database", "space_group": "P-1", "cell": {"a": 6.741, "b": 6.75, "c": 7.394, "alpha": 82.23, "beta": 71.38, "gamma": 61.24}, "sites": [["Na", "1a", 0, 0, 0], ["Na", "1f", 0.5, 0, 0.5], ["Na", "2i", 0.1265, 0.701, 0.4979], ["Nb", "2i", 0.3614, 0.3664, 0.0034], ["Se", "2i", 0.0647, 0.3747, 0.793], ["Se", "2i", 0.3059, 0.9941, 0.2048], ["Se", "2i", 0.4385, 0.6403, 0.7532]]}}, "notes_on_the_results": {"notes": ["With a gap as narrow as this crystal's, r²SCAN can put the wrong valley lowest, as it does in Ge.", "Through its 6 Se, Na1 shares edges with 6 Na and 6 Nb, and corners with 6 Na (Na–Se–Na 165 to 178°). Through their 6 Se, Na2 and Na3 each share edges with 8 Na and 4 Nb, and corners with 2 Na (Na–Se–Na 165 to 178°) and 4 Nb. Through its 6 Se, Nb shares edges with 9 Na and 3 Nb, and corners with 6 Na.", "The relaxed crystal is itself among the listed phases, one from Alexandria.", "No moments survive from a start with parallel spins.", "The band gap is indirect, from the zone-boundary point k = (0.5, 0, 0.5) to the zone-boundary point k = (0, 0.5, −0.5). The least direct gap lies at a point near k = (0.3, −0.19, 0.28). Here k is in the reciprocal axes of the conventional cell.", "At its size, the gap in r²SCAN is typically 20 to 40% too narrow, by our tests, and can be under half the real one."]}, "run_times": {"relaxation_and_ground_state": ["The learned potential PET-MAD, first guess at the structure, which DFT may not use (12 atoms): 12 s on 4 vCPUs (Intel Xeon).", "r²SCAN single point, 3 runs (12 atoms): from 9 s (192 k-points) to 12 s (168 k-points) on 16 vCPUs (AMD EPYC), summing to 31 s.", "r²SCAN relaxation (12 atoms, 80 k-points, 7 steps): 15 s on 16 vCPUs (AMD EPYC).", "r²SCAN single point with band energies, 3 runs (12 atoms, 100 k-points): from 10 s (bands at 45 k-points) to 15 s (bands at 258 k-points) on 16 vCPUs (AMD EPYC), summing to 37 s.", "Together these used 23 vCPU-minutes."]}}